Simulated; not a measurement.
{"material": "amorphous SiO₂/largely crystalline HfO₂ with an oxide layer of 50% Ba and 50% Y", "family": "dipole layers between amorphous silica and largely crystalline hafnia", "design": {"dopant": "Y", "codopant": "Ba", "share": 50}, "added_cations_1e14_per_cm2": {"Ba": 3.63, "Y": 3.63}, "method": "Learned potentials made this structure. NEP89 quenched the two films, and PET-MAD relaxed them, and then, with every mass set to 25 u, melted the middle of the stack at 5000 K, held it at 3200 K for 4.5 ps, cooled it to 1400 K in 9 ps and then to 100 K, and relaxed it. r²SCAN at 500 eV (PAW, Γ point, dipole correction) then relaxed it for up to 12 steps, towards 0.12 eV/Å. Atoms tagged 0 stayed where the potentials put them, and those tagged 2 moved as one body. The undoped stacks' and crystalline oxides' values were calculated beforehand in the DFT code, with the same PAW files. A threshold shift is the vacuum step of a blank, which is the same stack with a layer of HfO₂, less this stack's.", "check_against_measurements": "This method missed its check: for six elements, differences between mean shifts were 0.32 V off, where 0.25 was allowed and predicting no change gives 0.44. That supports a large change's direction, and not its size. The other quantities are unchecked. No measured shift was compared for Ba. Measured with Y alone, in other stacks: −0.14 V for 0.1 nm of its oxide, and −0.22 V for 0.7 nm (Zheng et al., IEEE Transactions on Electron Devices, 2022).", "limits": "There is no silicon channel, gate metal or fixed charge, and the layer was put at the interface by hand. The potentials have no explicit long-range electrostatics. PET-MAD's energies favour large dipoles more than r²SCAN's do, so it probably exaggerates differences between layers. The slab's free faces can set its gap. The melt's height is fixed by an assumed volume for each oxide, which the added thickness mostly repeats.", "note": "This is one small glass. Its step scatters from glass to glass by 0.6 to 1.2 V, depending on the layer, so only the mean of many is a prediction. A state's shares are as the DFT code divides it among the atoms, and another division would give other shares.", "zero_of_the_shifts": "The blank only adds HfO₂ to HfO₂, which should shift nothing, yet its vacuum step lies 0.26 ± 0.05 V from that of the stack with no layer, for an unknown cause. So the zero of these shifts is unsure by about that much, and those from the blank were mostly more negative than the measured ones.", "threshold_shift_of_all_cells_V": {"mean": -1.091, "standard_error": 0.063, "cells": 128, "mean_from_the_stack_with_no_layer": -0.827}, "r2SCAN": {"vacuum_step_hafnia_less_silica_eV": -0.183, "slab_gap_eV": 3.576, "highest_filled_state_shares": {"Si": 0.0, "O": 0.94, "Hf": 0.05, "Ba": 0.0, "Y": 0.0}, "lowest_empty_state_shares": {"Si": 0.14, "O": 0.67, "Hf": 0.03, "Ba": 0.07, "Y": 0.08}, "threshold_shift_V": -1.649, "largest_force_left_eV_per_angstrom": 0.043, "dopants": {"Ba": {"effective_coordination_number": 5.14, "oxygen_bond_angstrom": 2.707, "share_of_its_oxygens_on_Si": 0.56, "share_of_its_oxygens_on_Hf": 0.44}, "Y": {"effective_coordination_number": 4.8, "oxygen_bond_angstrom": 2.22, "share_of_its_oxygens_on_Si": 0.44, "share_of_its_oxygens_on_Hf": 0.67}}, "Si_O_Si_bridges": 42, "oxygens_on_one_Si": 12, "O_O_bonds": 0}, "structure_from_the_learned_potentials": {"cell_angstrom": [10.5, 10.5, 30.0], "elements": "Si O O O O Si O Si O O O O O O O O Si O O O O Si Si O Si Si Si Si O O O O O O O O O Si O O O Si Si O O O Si O Si Si Si Si O O Si O O O O O O O Si Si O O Si Si O Si O O Hf O O O Hf O O Hf O Hf Hf Hf O O O Hf Hf Hf O O O O O O O O O O O Hf O Hf Hf O O O Hf Hf O Hf O Hf O O O O O Hf Hf O O O O O Hf O O O O Hf Hf O Hf O O O O O O O Hf Hf O Ba Ba Y O Y O Y O O Y O O O O Ba O Ba", "tags": "111110011001101000000000011101110111111111001001100110110110101100000001212111111121211212121212122122221121111111212222212221112212211122221222111111111111111111", "positions_angstrom": [[9.475, 9.602, 11.761], [7.328, 7.295, 14.353], [5.389, 1.372, 16.457], [6.139, 4.637, 11.982], [4.126, 0.241, 10.481], [8.188, 0.898, 6.969], [1.486, 5.811, 5.32], [2.698, 0.105, 11.294], [0.802, 7.345, 14.179], [5.612, 6.841, 7.317], [10.018, 4.666, 8.579], [8.264, 2.561, 11.137], [2.003, 6.89, 16.495], [2.063, 1.444, 7.94], [10.33, 1.628, 9.492], [3.98, 1.221, 5.991], [5.26, 0.381, 6.562], [0.76, 6.857, 7.635], [5.217, 0.581, 8.163], [10.128, 4.132, 6.073], [8.543, 2.496, 7.296], [6.962, 6.324, 8.115], [1.515, 7.2, 6.229], [6.756, 0.891, 6.157], [4.861, 9.972, 9.271], [2.689, 5.674, 11.085], [9.724, 2.002, 10.978], [5.141, 2.148, 15.038], [9.312, 0.175, 5.995], [2.47, 1.588, 11.975], [4.211, 6.254, 11.026], [2.807, 4.092, 11.484], [3.102, 7.544, 6.443], [0.294, 8.705, 12.014], [9.097, 0.092, 15.841], [2.838, 9.525, 12.434], [6.28, 9.471, 9.908], [0.78, 7.648, 15.729], [1.628, 10.372, 10.111], [0.283, 3.086, 11.658], [6.394, 5.688, 9.516], [2.273, 2.945, 15.222], [1.259, 4.335, 6.033], [4.125, 8.691, 8.578], [1.848, 5.79, 9.723], [7.865, 5.227, 7.25], [2.407, 1.551, 6.31], [9.305, 6.671, 12.583], [7.837, 7.538, 12.864], [0.943, 5.465, 8.456], [9.067, 4.085, 7.328], [7.738, 9.162, 9.244], [1.708, 3.478, 13.774], [0.387, 9.993, 7.859], [0.378, 7.234, 12.648], [3.891, 3.239, 15.287], [1.448, 0.438, 5.614], [8.92, 9.188, 10.322], [1.976, 1.344, 15.217], [7.754, 7.709, 8.548], [4.667, 1.081, 13.918], [8.077, 10.421, 8.314], [5.864, 5.904, 11.071], [1.804, 3.046, 12.22], [0.643, 8.482, 5.677], [5.111, 9.277, 6.238], [0.287, 9.986, 6.236], [4.492, 8.036, 7.121], [2.027, 2.975, 5.576], [0.948, 0.635, 8.86], [1.867, 4.512, 7.537], [1.602, 6.353, 12.093], [8.455, 9.665, 23.141], [7.391, 4.646, 18.503], [4.575, 9.658, 24.628], [6.181, 6.984, 20.057], [9.421, 0.934, 20.353], [9.224, 7.658, 19.062], [8.73, 3.054, 20.926], [2.171, 0.772, 20.228], [4.017, 9.351, 16.222], [4.507, 7.999, 20.566], [0.621, 0.904, 24.238], [2.466, 8.645, 17.733], [7.34, 0.916, 22.858], [8.514, 5.942, 21.084], [4.007, 4.876, 18.398], [5.872, 0.911, 24.252], [8.808, 5.884, 17.604], [3.212, 6.149, 23.147], [4.254, 8.509, 18.586], [1.766, 9.651, 24.666], [6.924, 9.722, 17.772], [4.575, 6.153, 24.629], [3.608, 6.199, 21.029], [1.767, 6.149, 24.666], [5.901, 9.568, 20.497], [7.02, 6.165, 24.68], [1.77, 2.65, 24.665], [0.684, 6.184, 21.115], [4.625, 4.409, 22.664], [0.623, 7.902, 24.243], [4.621, 0.906, 22.666], [0.622, 4.402, 24.242], [5.047, 10.297, 17.673], [6.447, 2.97, 14.637], [4.578, 2.661, 24.621], [4.354, 0.965, 19.14], [7.375, 4.489, 20.432], [0.027, 7.963, 20.534], [10.191, 4.87, 18.732], [5.582, 1.152, 20.676], [5.733, 3.317, 20.505], [0.16, 4.347, 20.664], [9.868, 0.916, 22.655], [3.381, 2.38, 21.059], [9.872, 7.91, 22.659], [4.625, 7.901, 22.669], [9.825, 9.665, 24.613], [5.872, 4.411, 24.254], [8.458, 6.165, 23.147], [0.593, 9.994, 20.516], [7.343, 7.913, 22.862], [7.021, 2.662, 24.674], [7.018, 9.663, 24.671], [8.621, 9.469, 20.893], [3.9, 4.323, 20.315], [9.824, 7.377, 16.337], [2.094, 0.901, 22.85], [9.826, 6.16, 24.62], [7.347, 1.21, 19.841], [8.456, 2.666, 23.143], [3.211, 9.652, 23.149], [3.251, 9.683, 21.056], [7.381, 8.452, 19.427], [1.978, 4.196, 19.844], [9.87, 4.413, 22.658], [2.098, 7.9, 22.857], [7.342, 4.418, 22.863], [2.094, 4.401, 22.852], [0.657, 2.13, 20.557], [9.828, 2.661, 24.614], [5.874, 7.909, 24.256], [3.21, 2.653, 23.144], [7.281, 7.232, 17.439], [7.8, 2.245, 17.256], [5.597, 5.506, 16.516], [8.043, 8.755, 15.971], [8.311, 9.119, 12.81], [3.091, 10.162, 14.451], [9.864, 0.644, 11.915], [1.826, 5.127, 17.939], [8.494, 4.749, 16.066], [1.515, 7.649, 19.073], [0.414, 0.684, 16.735], [9.74, 1.143, 18.445], [1.468, 3.566, 16.446], [1.269, 9.204, 15.959], [2.041, 0.048, 18.248], [5.802, 2.208, 11.659], [6.765, 7.155, 11.703], [8.411, 4.218, 13.554]]}, "structure_after_r2SCAN": {"cell_angstrom": [10.5, 10.5, 30.0], "elements": "Si O O O O Si O Si O O O O O O O O Si O O O O Si Si O Si Si Si Si O O O O O O O O O Si O O O Si Si O O O Si O Si Si Si Si O O Si O O O O O O O Si Si O O Si Si O Si O O Hf O O O Hf O O Hf O Hf Hf Hf O O O Hf Hf Hf O O O O O O O O O O O Hf O Hf Hf O O O Hf Hf O Hf O Hf O O O O O Hf Hf O O O O O Hf O O O O Hf Hf O Hf O O O O O O O Hf Hf O Ba Ba Y O Y O Y O O Y O O O O Ba O Ba", "tags": "111110011001101000000000011101110111111111001001100110110110101100000001212111111121211212121212122122221121111111212222212221112212211122221222111111111111111111", "positions_angstrom": [[9.526, 9.417, 11.776], [7.469, 6.993, 14.354], [5.555, 0.946, 16.528], [6.164, 4.458, 11.927], [4.133, 0.198, 10.495], [8.188, 0.898, 6.969], [1.486, 5.811, 5.32], [2.704, -0.006, 11.299], [0.706, 7.1, 14.206], [5.612, 6.841, 7.317], [10.018, 4.666, 8.579], [8.296, 2.339, 11.277], [2.105, 6.44, 16.467], [2.063, 1.444, 7.94], [10.348, 1.593, 9.565], [3.98, 1.221, 5.991], [5.26, 0.381, 6.562], [0.76, 6.857, 7.635], [5.217, 0.581, 8.163], [10.128, 4.132, 6.073], [8.543, 2.496, 7.296], [6.962, 6.324, 8.115], [1.515, 7.2, 6.229], [6.756, 0.891, 6.157], [4.861, 9.972, 9.271], [2.7, 5.518, 11.093], [9.772, 1.838, 11.102], [5.235, 1.732, 15.135], [9.312, 0.175, 5.995], [2.511, 1.446, 12.026], [4.224, 6.08, 11.015], [2.776, 3.936, 11.483], [3.102, 7.544, 6.443], [0.32, 8.471, 11.971], [9.235, -0.331, 15.965], [2.847, 9.359, 12.38], [6.287, 9.468, 9.902], [0.864, 7.243, 15.783], [1.656, 10.332, 10.077], [0.301, 2.917, 11.83], [6.412, 5.649, 9.496], [2.362, 2.551, 15.304], [1.259, 4.335, 6.033], [4.125, 8.691, 8.578], [1.836, 5.728, 9.746], [7.865, 5.227, 7.25], [2.407, 1.551, 6.31], [9.326, 6.441, 12.491], [7.892, 7.314, 12.853], [0.943, 5.465, 8.456], [9.067, 4.085, 7.328], [7.748, 9.159, 9.25], [1.878, 3.248, 13.888], [0.387, 9.993, 7.859], [0.384, 7.015, 12.647], [3.982, 2.799, 15.434], [1.448, 0.438, 5.614], [8.939, 9.158, 10.31], [2.042, 0.955, 15.195], [7.754, 7.709, 8.548], [4.747, 0.674, 14.01], [8.077, 10.421, 8.314], [5.882, 5.751, 11.064], [1.851, 2.888, 12.316], [0.643, 8.482, 5.677], [5.111, 9.277, 6.238], [0.287, 9.986, 6.236], [4.492, 8.036, 7.121], [2.027, 2.975, 5.576], [0.948, 0.635, 8.86], [1.867, 4.512, 7.537], [1.658, 6.171, 12.154], [8.645, 9.159, 23.239], [7.545, 4.189, 18.636], [4.764, 9.152, 24.725], [6.354, 6.518, 20.154], [9.579, 0.439, 20.46], [9.35, 7.174, 19.161], [8.888, 2.562, 21.005], [2.323, 0.271, 20.337], [4.11, 8.953, 16.266], [4.66, 7.5, 20.649], [0.81, 0.398, 24.336], [2.592, 8.185, 17.784], [7.53, 0.41, 22.956], [8.707, 5.435, 21.174], [4.144, 4.435, 18.502], [6.062, 0.405, 24.349], [8.931, 5.433, 17.731], [3.402, 5.643, 23.245], [4.379, 8.042, 18.648], [1.955, 9.145, 24.763], [7.044, 9.278, 17.844], [4.764, 5.647, 24.726], [3.78, 5.696, 21.118], [1.957, 5.642, 24.763], [6.041, 9.08, 20.588], [7.21, 5.659, 24.777], [1.959, 2.144, 24.762], [0.865, 5.686, 21.18], [4.814, 3.903, 22.761], [0.812, 7.396, 24.34], [4.81, 0.4, 22.764], [0.811, 3.895, 24.339], [5.169, 9.841, 17.73], [6.478, 2.617, 14.649], [4.767, 2.155, 24.718], [4.509, 0.486, 19.211], [7.516, 4.0, 20.565], [0.174, 7.452, 20.625], [10.346, 4.407, 18.81], [5.719, 0.656, 20.774], [5.873, 2.827, 20.563], [0.308, 3.856, 20.746], [10.057, 0.41, 22.752], [3.554, 1.866, 21.153], [10.062, 7.404, 22.756], [4.814, 7.395, 22.767], [10.014, 9.159, 24.71], [6.061, 3.905, 24.351], [8.648, 5.659, 23.244], [0.754, 9.485, 20.605], [7.532, 7.407, 22.959], [7.21, 2.156, 24.771], [7.207, 9.156, 24.768], [8.78, 8.969, 20.99], [4.031, 3.823, 20.398], [9.946, 6.931, 16.458], [2.284, 0.395, 22.948], [10.016, 5.653, 24.718], [7.496, 0.71, 19.95], [8.646, 2.16, 23.24], [3.4, 9.146, 23.246], [3.429, 9.188, 21.147], [7.519, 8.01, 19.521], [2.123, 3.679, 19.911], [10.059, 3.907, 22.755], [2.288, 7.394, 22.955], [7.532, 3.912, 22.96], [2.284, 3.895, 22.95], [0.816, 1.627, 20.667], [10.018, 2.155, 24.712], [6.063, 7.402, 24.354], [3.4, 2.147, 23.241], [7.406, 6.784, 17.53], [7.936, 1.772, 17.403], [5.734, 5.028, 16.657], [8.176, 8.329, 16.08], [8.362, 8.896, 12.8], [3.164, 9.752, 14.474], [9.975, 0.442, 11.967], [1.959, 4.716, 18.048], [8.58, 4.336, 16.161], [1.642, 7.133, 19.092], [0.566, 0.281, 16.83], [9.895, 0.674, 18.557], [1.56, 3.108, 16.561], [1.374, 8.787, 16.043], [2.172, -0.432, 18.336], [5.838, 1.991, 11.844], [6.752, 7.003, 11.734], [8.431, 4.026, 13.672]]}, "run_times": ["melt and quench of 2 cells with the learned potential PET-MAD, 64 runs (162 atoms): 2,029 to 4,530 s each on 4 vCPUs (AMD EPYC, Intel Xeon).", "r²SCAN relaxation, 128 runs (162 atoms): 105 to 1,453 s each on 16 vCPUs (AMD EPYC, Intel Xeon).", "HSE06 single point, 4 runs (162 atoms): 361 to 460 s each on 16 vCPUs (AMD EPYC)."]}